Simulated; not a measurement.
{"material": "amorphous Ti₄₃Nb₃₆Ta₂₁ oxide", "family": "optical oxide films and glasses", "design": {"base": "Ti", "second": "Ta", "second_percent": 21, "third": "Nb", "third_percent": 36, "fourth": null, "fourth_percent": 0}, "nominal_atomic_percent": {"Nb": 10.96, "O": 69.56, "Ta": 6.39, "Ti": 13.09}, "method": "One cell of this glass, which learned potentials quenched from the melt and DFT then relaxed. One cell's values scatter about the glass's. Springs kept the hot anions from pairing. So fast a quench leaves more disorder than a real glass has, and the composition may really crystallise or unmix. VASP then calculated the cells in r²SCAN+rVV10 at one k-point, without spin. A cell counts as relaxed if no force is over 0.15 eV/Å. A learned potential proposes how the ions follow a strain or a field, and directions in which it slides are pinned. That can leave one cell's modulus a fifth too high. The moduli are Voigt's averages, an upper bound. Neighbours are counted within 1.32 times the cation's usual distance to its three nearest anions, and their means are over the cations. The mean bond length averages each kind of bond's median. The formation energy is from the elements' crystals and molecules, whose runs had their own cutoff and k-meshes, with no correction. The electrons' responses are plain r²SCAN's. The spectrum is of independent electrons on a finer mesh, with the empty bands raised by HSE06's shift. Tauc's line is fitted where α is 30,000 to 200,000 per cm, and no gap is given where it ends well below the cells' lowest transitions. The index is at 633 nm, from ε∞ in a finite field, with that spectrum's dispersion.", "check_against_measurements": {"summary": "Against measurements on dense films and bulk glasses of oxides and oxynitrides, this method's mean error, and its root-mean-square error in a change, were: density 1% low and 5% (45 cases); Young's modulus 18% low and 21% (29 cases); index 1% high and 3% (34 cases); dielectric constant κ 3% low and 37% (76 cases); Tauc gap 13% low and 23% (31 cases, and 1 with no value). Over amorphous materials of all sorts, they were 1% high and 2% for 50 bond lengths, and 1% high and 13% for 53 coordination numbers. No formation energy or thermal conductivity was compared.", "properties": {"density": {"bar": "met", "least_change_taken_as_resolved": "12%"}, "Young's modulus": {"bar": "missed, with an error in a change of 21% (23% among films), against a bar of 11% and 64% for predicting no change", "least_change_taken_as_resolved": "26%"}, "refractive index": {"bar": "missed, with an error in a change of 4.1% among films, against a bar of 3.5% and 19% for predicting no change", "least_change_taken_as_resolved": "7%"}, "dielectric constant κ": {"bar": "missed, with an error in a change of 37% (45% among films), against a bar of 15% and 90% for predicting no change", "least_change_taken_as_resolved": "57%"}, "Tauc gap": {"bar": "missed, with an error in a change of 23%, against a bar of 9% and 39% for predicting no change", "least_change_taken_as_resolved": "26%"}, "mean bond length": {"bar": "missed, with an error in a change of 2.7% among films, against a bar of 2% and 22% for predicting no change", "least_change_taken_as_resolved": "4%"}, "mean coordination number": {"bar": "missed, with an error in a change of 13% (15% among films), against a bar of 10% and 69% for predicting no change", "least_change_taken_as_resolved": "17%"}}}, "atoms_in_the_cell": {"Nb": 11, "O": 71, "Ta": 7, "Ti": 13}, "density_g_per_cm3": 5.219, "youngs_modulus_gpa": 113.383, "mean_coordination": 5.742, "mean_bond_length_angstrom": 1.966, "formation_energy_ev_per_atom": -3.058, "bulk_modulus_gpa": 97.411, "shear_modulus_gpa": 43.408, "failures": [], "structure_from_the_learned_potential": {"cubic_cell_side_angstrom": 10.9, "positions_angstrom": {"Nb": [[4.026, 0.613, 6.641], [6.929, 9.942, 8.345], [1.136, 9.536, 9.54], [7.203, 5.178, 2.145], [0.032, 6.651, 0.837], [5.02, 7.269, 4.991], [8.318, 8.551, 1.693], [10.648, 8.224, 4.244], [6.8, 4.305, 9.809], [10.006, 2.068, 9.076], [5.441, 2.478, 3.93]], "O": [[8.15, 10.112, 6.385], [5.885, 10.667, 9.678], [10.407, 8.723, 6.031], [3.743, 3.507, 3.999], [6.95, 8.625, 0.324], [5.842, 4.207, 2.833], [2.12, 5.114, 4.943], [9.968, 1.302, 10.828], [2.574, 3.599, 9.414], [6.79, 3.141, 4.966], [5.615, 1.536, 2.309], [3.536, 4.47, 1.271], [8.66, 0.512, 3.963], [2.075, 10.813, 10.49], [5.016, 4.833, 9.639], [8.28, 2.724, 9.612], [9.367, 2.366, 2.215], [4.217, 7.689, 0.97], [8.11, 5.59, 9.249], [7.322, 7.028, 2.527], [6.748, 3.911, 7.858], [0.368, 10.208, 3.768], [5.993, 5.746, 5.472], [3.948, 6.464, 3.444], [8.759, 8.793, 3.887], [6.48, 5.885, 0.339], [0.866, 1.07, 1.824], [8.575, 4.697, 3.328], [6.745, 9.707, 2.702], [7.288, 0.804, 0.648], [3.969, 7.443, 6.439], [2.854, 10.257, 5.781], [4.107, 4.586, 6.947], [7.794, 8.219, 8.448], [3.616, 1.884, 0.567], [7.737, 3.895, 0.743], [2.181, 1.964, 5.844], [9.325, 10.166, 1.677], [1.184, 3.88, 6.993], [10.448, 4.013, 5.152], [4.678, 2.383, 5.956], [0.088, 3.534, 9.369], [1.671, 6.233, 7.391], [5.807, 0.441, 4.523], [10.392, 8.739, 8.587], [6.323, 8.544, 5.147], [2.428, 8.788, 8.457], [9.222, 7.483, 0.092], [3.275, 0.535, 3.26], [10.359, 5.046, 1.531], [9.962, 6.155, 7.305], [4.521, 10.476, 1.108], [0.933, 8.341, 10.885], [8.488, 0.041, 8.593], [1.731, 8.169, 4.101], [2.233, 9.508, 1.982], [2.656, 6.137, 9.6], [1.782, 6.471, 1.935], [0.158, 0.253, 8.625], [4.955, 7.675, 9.077], [4.137, 8.989, 3.627], [1.219, 3.909, 2.781], [0.009, 6.082, 9.807], [10.829, 1.977, 4.048], [10.707, 6.403, 4.576], [0.015, 0.335, 6.102], [3.449, 0.937, 8.212], [9.75, 2.265, 7.18], [5.596, 10.449, 7.074], [10.198, 7.735, 2.272], [5.657, 2.637, 10.332]], "Ta": [[9.305, 6.957, 8.872], [0.275, 2.246, 5.902], [2.789, 4.915, 2.915], [10.247, 3.769, 3.189], [9.917, 10.162, 7.254], [2.535, 0.505, 1.334], [7.475, 10.137, 4.575]], "Ti": [[5.842, 4.098, 6.398], [3.044, 7.907, 2.298], [8.479, 2.095, 0.562], [1.418, 4.945, 8.854], [10.195, 0.508, 2.784], [5.088, 10.499, 2.857], [3.908, 3.601, 10.558], [0.457, 5.549, 6.1], [2.274, 9.97, 4.1], [2.933, 3.739, 5.894], [5.543, 0.944, 0.219], [5.619, 7.461, 10.758], [3.304, 7.187, 8.267]]}}, "structure_relaxed_by_dft": {"cubic_cell_side_angstrom": 10.879, "positions_angstrom": {"Nb": [[4.084, 0.67, 6.635], [6.994, 9.985, 8.356], [1.161, 9.461, 9.522], [7.156, 5.209, 2.126], [0.002, 6.632, 0.837], [5.009, 7.301, 4.96], [8.261, 8.58, 1.695], [10.589, 8.193, 4.229], [6.743, 4.322, 9.754], [9.879, 1.973, 9.033], [5.438, 2.513, 3.902]], "O": [[8.216, 10.168, 6.416], [5.9, 10.683, 9.682], [10.36, 8.732, 5.99], [3.733, 3.529, 3.99], [6.915, 8.655, 0.319], [5.807, 4.185, 2.778], [2.079, 5.098, 4.925], [9.981, 1.409, 10.819], [2.453, 3.557, 9.436], [6.824, 3.153, 4.913], [5.567, 1.531, 2.303], [3.496, 4.461, 1.246], [8.663, 0.53, 3.973], [2.134, 10.701, 10.49], [4.941, 4.791, 9.53], [8.188, 2.696, 9.565], [9.349, 2.383, 2.246], [4.149, 7.696, 0.968], [8.046, 5.633, 9.23], [7.229, 7.05, 2.517], [6.766, 3.934, 7.815], [0.31, 10.141, 3.706], [6.012, 5.771, 5.379], [3.918, 6.442, 3.443], [8.701, 8.778, 3.902], [6.363, 5.873, 0.318], [0.849, 1.075, 1.799], [8.522, 4.722, 3.315], [6.743, 9.727, 2.72], [7.294, 0.866, 0.686], [3.964, 7.392, 6.41], [3.037, 10.185, 5.791], [4.144, 4.639, 6.905], [7.763, 8.222, 8.429], [3.589, 1.868, 0.548], [7.76, 3.974, 0.709], [2.306, 1.922, 5.786], [9.278, 10.173, 1.64], [1.21, 3.779, 6.925], [10.357, 3.927, 5.228], [4.729, 2.456, 5.941], [10.807, 3.505, 9.074], [1.678, 6.117, 7.371], [5.801, 0.464, 4.523], [10.37, 8.759, 8.526], [6.305, 8.59, 5.185], [2.424, 8.701, 8.411], [9.18, 7.486, 0.069], [3.237, 0.517, 3.281], [10.312, 5.04, 1.572], [9.957, 6.139, 7.301], [4.519, 10.454, 1.125], [0.929, 8.279, 0.009], [8.557, 0.052, 8.69], [1.71, 8.167, 4.159], [2.2, 9.493, 2.031], [2.598, 6.099, 9.603], [1.734, 6.455, 1.97], [0.239, 0.233, 8.689], [4.918, 7.627, 9.07], [4.128, 8.951, 3.627], [1.186, 3.893, 2.801], [10.841, 6.033, 9.812], [10.87, 1.944, 4.062], [10.645, 6.336, 4.547], [0.46, 0.173, 6.064], [3.506, 0.975, 8.219], [9.756, 1.699, 7.057], [5.706, 10.581, 7.079], [10.113, 7.718, 2.265], [5.636, 2.678, 10.376]], "Ta": [[9.259, 6.994, 8.864], [0.392, 2.135, 5.886], [2.759, 4.91, 2.902], [10.199, 3.782, 3.24], [10.028, 10.268, 7.197], [2.524, 0.488, 1.339], [7.461, 10.152, 4.626]], "Ti": [[5.887, 4.148, 6.331], [3.0, 7.893, 2.318], [8.449, 2.174, 0.577], [1.34, 4.916, 8.831], [10.167, 0.508, 2.765], [5.066, 10.477, 2.879], [3.851, 3.595, 10.519], [0.389, 5.481, 6.064], [2.245, 9.966, 4.186], [2.958, 3.762, 5.884], [5.529, 0.961, 0.238], [5.566, 7.491, 10.748], [3.291, 7.091, 8.249]]}}, "run_times": ["melt and quench on the learned potential PET-MAD-S 1.6 (with VASP's single points, to correct its pressure), 6 runs (98 to 102 atoms): 7,717 to 8,661 s each on 4 vCPUs (AMD EPYC).", "r²SCAN+rVV10 relaxation in VASP, 6 runs (98 to 102 atoms): 540 to 2,087 s each on 16 vCPUs (AMD EPYC, Intel Xeon).", "r²SCAN response to a field in VASP, 4 runs (98 to 102 atoms): 1,986 to 4,086 s each on 16 vCPUs (AMD EPYC, Intel Xeon).", "r²SCAN+rVV10 force constants in VASP, 4 runs (98 to 102 atoms): 888 to 1,403 s each on 16 vCPUs (AMD EPYC, Intel Xeon).", "r²SCAN+rVV10 elastic constants in VASP, 6 runs (98 to 102 atoms): 1,134 to 2,050 s each on 16 vCPUs (AMD EPYC, Intel Xeon).", "HSE06 levels in VASP, 4 runs (98 to 102 atoms): 273 to 511 s each on 16 vCPUs (AMD EPYC, Intel Xeon).", "r²SCAN optical spectrum in VASP, 4 runs (98 to 102 atoms): 686 to 863 s each on 16 vCPUs (AMD EPYC, Intel Xeon).", "r²SCAN response to a field in VASP (again, by damped steps, as the Born charges had missed their sum rule), 2 runs (98 to 102 atoms): 2,943 to 4,467 s each on 16 vCPUs (Intel Xeon)."]}